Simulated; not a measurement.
{"material": "amorphous B₅₅Al₂₆Y₁₉ oxide", "family": "silicate glasses and oxynitrides", "design": {"base": "B", "second": "Al", "second_percent": 26, "third": "Y", "third_percent": 19, "fourth": null, "fourth_percent": 0, "nitrogen": 0}, "nominal_atomic_percent": {"Al": 10.4, "B": 22.0, "O": 60.0, "Y": 7.6}, "method": "One cell of this glass, which learned potentials quenched from the melt and DFT then relaxed. One cell's values scatter about the glass's. Springs kept the hot anions from pairing. So fast a quench leaves more disorder than a real glass has, and the composition may really crystallise or unmix. VASP then calculated the cells in r²SCAN+rVV10 at one k-point, without spin. A cell counts as relaxed if no force is over 0.15 eV/Å. A learned potential proposes how the ions follow a strain or a field, and directions in which it slides are pinned. That can leave one cell's modulus a fifth too high. The moduli are Voigt's averages, an upper bound. Neighbours are counted within 1.32 times the cation's usual distance to its three nearest anions, and their means are over the cations. The mean bond length averages each kind of bond's median. The formation energy is from the elements' crystals and molecules, whose runs had their own cutoff and k-meshes, with no correction. The electrons' responses are plain r²SCAN's. The spectrum is of independent electrons on a finer mesh, with the empty bands raised by HSE06's shift. Tauc's line is fitted where α is 30,000 to 200,000 per cm, and no gap is given where it ends well below the cells' lowest transitions. The index is at 633 nm, from ε∞ in a finite field, with that spectrum's dispersion.", "check_against_measurements": {"summary": "Against measurements on dense films and bulk glasses of oxides and oxynitrides, this method's mean error, and its root-mean-square error in a change, were: density 1% low and 5% (45 cases); Young's modulus 18% low and 21% (29 cases); index 1% high and 3% (34 cases); dielectric constant κ 3% low and 37% (76 cases); Tauc gap 13% low and 23% (31 cases, and 1 with no value). Over amorphous materials of all sorts, they were 1% high and 2% for 50 bond lengths, and 1% high and 13% for 53 coordination numbers. No formation energy or thermal conductivity was compared.", "properties": {"density": {"bar": "met", "least_change_taken_as_resolved": "12%"}, "Young's modulus": {"bar": "missed, with an error in a change of 21% (23% among films), against a bar of 11% and 64% for predicting no change", "least_change_taken_as_resolved": "26%"}, "refractive index": {"bar": "missed, with an error in a change of 4.1% among films, against a bar of 3.5% and 19% for predicting no change", "least_change_taken_as_resolved": "7%"}, "dielectric constant κ": {"bar": "missed, with an error in a change of 37% (45% among films), against a bar of 15% and 90% for predicting no change", "least_change_taken_as_resolved": "57%"}, "Tauc gap": {"bar": "missed, with an error in a change of 23%, against a bar of 9% and 39% for predicting no change", "least_change_taken_as_resolved": "26%"}, "mean bond length": {"bar": "missed, with an error in a change of 2.7% among films, against a bar of 2% and 22% for predicting no change", "least_change_taken_as_resolved": "4%"}, "mean coordination number": {"bar": "missed, with an error in a change of 13% (15% among films), against a bar of 10% and 69% for predicting no change", "least_change_taken_as_resolved": "17%"}}}, "atoms_in_the_cell": {"Al": 10, "B": 22, "O": 60, "Y": 8}, "density_g_per_cm3": 3.025, "youngs_modulus_gpa": 74.467, "mean_coordination": 4.175, "mean_bond_length_angstrom": 1.807, "formation_energy_ev_per_atom": -2.999, "static_dielectric_constant": 8.842, "refractive_index": 1.639, "tauc_gap_ev": 6.987, "bulk_modulus_gpa": 49.272, "shear_modulus_gpa": 29.832, "electronic_dielectric_constant": 2.647, "hse06_gap_between_levels_at_gamma_ev": 6.168, "failures": [], "structure_from_the_learned_potential": {"cubic_cell_side_angstrom": 10.625, "positions_angstrom": {"Al": [[0.194, 6.476, 1.652], [6.577, 10.52, 10.267], [0.274, 1.449, 4.62], [0.769, 2.785, 9.628], [2.328, 2.541, 2.435], [8.426, 8.144, 9.841], [3.55, 3.907, 7.101], [6.338, 9.253, 7.696], [1.829, 10.168, 6.711], [0.286, 4.354, 3.811]], "B": [[4.51, 10.222, 5.937], [9.195, 8.333, 2.893], [7.559, 6.799, 6.925], [8.833, 9.926, 1.057], [1.641, 5.43, 5.798], [5.262, 2.427, 9.95], [3.938, 1.039, 4.05], [1.385, 0.987, 0.418], [4.672, 3.293, 1.543], [8.413, 2.671, 4.199], [9.932, 4.778, 10.049], [1.3, 2.2, 7.143], [5.96, 3.062, 7.612], [1.901, 7.75, 5.119], [5.436, 8.623, 1.767], [4.403, 9.166, 9.02], [2.854, 4.982, 9.643], [9.413, 6.232, 8.109], [6.18, 6.685, 3.189], [10.1, 9.919, 4.316], [7.38, 5.603, 0.398], [8.385, 5.676, 2.879]], "O": [[6.76, 4.64, 10.306], [3.141, 1.033, 2.902], [7.923, 5.169, 1.586], [9.658, 10.43, 5.467], [6.317, 1.671, 10.344], [4.362, 2.91, 0.252], [1.721, 4.265, 9.731], [9.577, 5.02, 8.67], [6.342, 7.856, 2.523], [2.548, 7.467, 4.001], [9.532, 9.057, 0.212], [3.488, 5.735, 10.611], [9.833, 8.532, 4.107], [8.725, 9.49, 2.359], [5.232, 10.283, 9.016], [7.376, 6.888, 10.472], [10.205, 5.845, 0.154], [9.847, 3.452, 10.379], [0.34, 0.026, 3.546], [0.191, 2.665, 7.806], [9.599, 7.448, 8.668], [7.473, 3.366, 4.899], [1.374, 7.734, 1.372], [1.084, 2.759, 3.652], [4.396, 2.135, 4.604], [5.107, 8.093, 8.384], [4.097, 8.371, 1.905], [9.566, 2.49, 5.018], [1.402, 6.821, 6.028], [7.264, 2.854, 7.687], [1.218, 1.185, 6.137], [9.259, 7.082, 2.353], [0.939, 0.985, 9.747], [9.313, 4.859, 3.456], [8.411, 2.182, 2.965], [6.67, 5.955, 7.379], [5.957, 9.521, 0.925], [1.502, 9.058, 5.351], [1.142, 5.34, 2.623], [5.031, 5.978, 3.324], [0.512, 4.707, 5.541], [7.327, 6.099, 3.728], [3.536, 5.074, 8.416], [2.879, 4.9, 5.789], [5.243, 3.702, 6.601], [7.533, 9.436, 9.064], [7.579, 8.143, 6.786], [3.206, 8.994, 9.548], [0.724, 9.441, 7.842], [2.525, 2.578, 7.488], [5.877, 3.219, 2.119], [1.508, 2.255, 0.918], [1.613, 10.451, 1.045], [3.525, 10.183, 6.87], [8.956, 6.213, 6.775], [3.586, 3.788, 2.304], [4.076, 10.371, 4.567], [5.058, 2.799, 8.659], [5.798, 10.044, 6.231], [8.212, 0.395, 0.588]], "Y": [[3.156, 6.257, 2.143], [8.929, 3.705, 6.735], [1.173, 9.066, 10.028], [5.375, 6.058, 9.165], [2.42, 9.467, 2.853], [9.929, 8.494, 6.531], [5.481, 3.943, 4.296], [7.838, 2.735, 1.009]]}}, "structure_relaxed_by_dft": {"cubic_cell_side_angstrom": 10.615, "positions_angstrom": {"Al": [[0.204, 6.467, 1.673], [6.583, 10.513, 10.233], [0.215, 1.428, 4.644], [0.748, 2.792, 9.622], [2.293, 2.546, 2.458], [8.439, 8.148, 9.826], [3.506, 3.934, 7.078], [6.361, 9.233, 7.675], [1.846, 10.194, 6.72], [0.269, 4.333, 3.826]], "B": [[4.529, 10.202, 5.916], [9.194, 8.318, 2.899], [7.608, 6.778, 6.886], [8.822, 9.923, 1.073], [1.615, 5.458, 5.79], [5.225, 2.423, 9.971], [3.927, 1.045, 4.053], [1.416, 0.986, 0.397], [4.644, 3.298, 1.573], [8.378, 2.679, 4.215], [9.938, 4.785, 10.054], [1.261, 2.224, 7.14], [5.914, 3.04, 7.621], [1.893, 7.775, 5.128], [5.461, 8.591, 1.733], [4.414, 9.115, 8.996], [2.843, 4.986, 9.645], [9.465, 6.247, 8.099], [6.183, 6.662, 3.196], [10.109, 9.915, 4.275], [7.373, 5.585, 0.361], [8.359, 5.634, 2.87]], "O": [[6.751, 4.607, 10.266], [3.142, 1.051, 2.895], [7.88, 5.173, 1.572], [9.66, 10.469, 5.413], [6.276, 1.657, 10.356], [4.327, 2.896, 0.291], [1.706, 4.268, 9.752], [9.604, 5.033, 8.666], [6.366, 7.792, 2.462], [2.534, 7.478, 4.008], [9.533, 9.056, 0.228], [3.526, 5.705, 10.611], [9.848, 8.521, 4.109], [8.71, 9.48, 2.375], [5.234, 10.246, 8.989], [7.399, 6.853, 10.39], [10.203, 5.843, 0.181], [9.824, 3.458, 10.386], [0.364, 0.032, 3.51], [0.15, 2.682, 7.807], [9.633, 7.466, 8.665], [7.432, 3.382, 4.906], [1.387, 7.724, 1.387], [1.055, 2.738, 3.679], [4.357, 2.138, 4.645], [5.145, 8.048, 8.353], [4.118, 8.378, 1.909], [9.54, 2.53, 5.039], [1.384, 6.849, 6.046], [7.213, 2.784, 7.684], [1.197, 1.195, 6.148], [9.261, 7.072, 2.357], [0.989, 1.005, 9.706], [9.295, 4.8, 3.405], [8.379, 2.145, 2.995], [6.743, 5.888, 7.316], [6.002, 9.463, 0.874], [1.499, 9.089, 5.36], [1.144, 5.329, 2.648], [5.017, 5.99, 3.368], [0.488, 4.733, 5.54], [7.327, 6.075, 3.742], [3.475, 5.107, 8.388], [2.86, 4.926, 5.761], [5.208, 3.721, 6.622], [7.559, 9.442, 9.036], [7.598, 8.124, 6.773], [3.21, 8.92, 9.503], [0.734, 9.46, 7.842], [2.488, 2.616, 7.479], [5.86, 3.249, 2.137], [1.484, 2.245, 0.94], [1.662, 10.427, 1.002], [3.542, 10.182, 6.849], [9.018, 6.233, 6.758], [3.562, 3.789, 2.344], [4.093, 10.36, 4.543], [5.014, 2.826, 8.686], [5.821, 10.016, 6.206], [8.202, 0.403, 0.593]], "Y": [[3.162, 6.257, 2.153], [8.852, 3.716, 6.76], [1.183, 9.024, 10.009], [5.381, 5.99, 9.08], [2.428, 9.47, 2.835], [9.943, 8.525, 6.525], [5.441, 3.95, 4.318], [7.816, 2.716, 1.039]]}}, "run_times": ["melt and quench on the learned potential PET-MAD-S 1.6 (with VASP's single points, to correct its pressure), 6 runs (100 atoms): 7,512 to 9,359 s each on 4 vCPUs (AMD EPYC).", "r²SCAN+rVV10 relaxation in VASP, 6 runs (100 atoms): 289 to 448 s each on 16 vCPUs (AMD EPYC, Intel Xeon).", "r²SCAN response to a field in VASP, 4 runs (100 atoms): 852 to 1,066 s each on 16 vCPUs (AMD EPYC, Intel Xeon).", "r²SCAN+rVV10 force constants in VASP, 4 runs (100 atoms): 398 to 530 s each on 16 vCPUs (AMD EPYC, Intel Xeon).", "r²SCAN+rVV10 elastic constants in VASP, 6 runs (100 atoms): 588 to 1,142 s each on 16 vCPUs (AMD EPYC, Intel Xeon).", "HSE06 levels in VASP, 4 runs (100 atoms): 97 to 204 s each on 16 vCPUs (AMD EPYC, Intel Xeon).", "r²SCAN optical spectrum in VASP, 4 runs (100 atoms): 503 to 747 s each on 16 vCPUs (AMD EPYC, Intel Xeon)."]}